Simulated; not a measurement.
{"formula": "Ba2CaBi2CuF14", "space_group": "C2/c", "property": "magnetic ground state among collinear orders", "method": {"name": "r²SCAN", "program": "dft", "known_error": "On insulators without a U in our tests, it told rightly whether a magnet has a net moment or is an antiferromagnet in 124 of 135, missed measured ordered moments by 0.4 μB on average, and gave an order to 9 of 22 that really have none. Its competing phases and elements may have used any of our builds. Put on one zero, their energies agreed within 0.13 meV per atom in nine of ten, but about one magnetic run in fifty ended in another state."}, "notes": ["The moments are spins alone, and a site's is that within a sphere whose radius is about 0.4 of its atom's shortest bond.", "A label such as F1 counts that element's sites, in the structure's order.", "The values with spin–orbit coupling rest on a further run, with no atom moved and the spins started along c. All the others leave it out."], "caution": "Some of these results are doubtful; see the notes after them.", "values": {"magnetic_order": "ferromagnetic", "kind_of_order_is_decided_in_this_method": false, "net_moment_μB_per_formula_unit": 1.0, "magnetisation_T": 0.037, "site_moments_μB": {"Cu": 0.77, "F1": 0.05, "F3": 0.06}, "with_spin_orbit": {"sizes_of_spin_moments_μB": {"Cu": 0.77}, "net_spin_moment_μB_per_formula_unit": 1.0}, "without_it_on_the_same_k_points": {"sizes_of_spin_moments_μB": {"Cu": 0.77}, "net_spin_moment_μB_per_formula_unit": 1.0}, "list_of_orders": [{"order": "spins opposed in none of the Cu–Cu pairs at 5.42 Å, none at 7.51 Å and all at 8.26 Å", "energy_meV_per_magnetic_atom": 0.0}, {"order": "spins opposed in none of the Cu–Cu pairs at 5.42 Å, all at 7.51 Å and half at 8.26 Å", "energy_meV_per_magnetic_atom": 0.0}, {"order": "parallel spins", "energy_meV_per_magnetic_atom": 0}, {"order": "spins opposed in none of the Cu–Cu pairs at 5.42 Å, none at 7.51 Å and half at 8.26 Å", "energy_meV_per_magnetic_atom": 0.0}, {"order": "spins opposed in all of the Cu–Cu pairs at 5.42 Å, half at 7.51 Å and all at 8.26 Å", "energy_meV_per_magnetic_atom": 0.1}]}, "structure": {"cell": {"a": 14.009, "b": 5.422, "c": 16.521, "beta": 91.35}, "sites": [["Ba", "8f", 0.1876, 0.4164, 0.3824], ["Ca", "4e", 0, 0.9629, 0.25], ["Bi", "8f", 0.1, 0.4749, 0.1209], ["Cu", "4a", 0, 0, 0], ["F", "8f", 0.0204, 0.1176, 0.3888], ["F", "8f", 0.0349, 0.3627, 0.8281], ["F", "8f", 0.0713, 0.2912, 0.9847], ["F", "8f", 0.1164, 0.2595, 0.2381], ["F", "8f", 0.1452, 0.2217, 0.5308], ["F", "8f", 0.1508, 0.221, 0.6968], ["F", "8f", 0.2451, 0.1056, 0.8868]], "relaxed_in": "r²SCAN", "starting_structure": "a calculated one from the Materials Project"}, "ground_state": {"method": "r²SCAN", "program": "dft", "energy_above_hull_meV_per_atom": 56}, "notes_on_the_results": {"notes": ["By their coarse meshes of k-points, the list's energies can be several meV off.", "The lowest orders that were compared lie within 1 meV per magnetic atom of each other, so in this method the crystal would order only below about 10 K, if at all, unless other pairs of spins couple more strongly.", "The crystal's relaxation moved far from the starting structure.", "The magnetic order is undecided, since the lowest states are too close to rank with confidence. One of them has opposed spins and no net moment, and the values are for another.", "This is the lowest state found from 11 collinear starts. The list's distances and energies, per Cu, are from rougher runs with fewer k-points, on the structure relaxed from parallel spins. With the full k-points, and relaxed only where that promised a gain, the best other state lies within 0.1 meV per Cu of it. The list leaves out further states, from 0.0 up.", "Without a U, the gap in r²SCAN of a compound with moments on an open d shell can be several times too narrow."]}}